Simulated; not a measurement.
{"step": "HCOOH* → HCO* + OH*", "covered_by": "(EtCp)*, 3 in the cell, or 1.9 a nm²", "abbreviations": {"EtCp": "ethylcyclopentadienyl, C7H9"}, "face": "Ir(111)", "about": "Part of a network of reactions for the thermal atomic layer deposition of Ir on itself. The slab was cut from the crystal at rev-vdW-DF2's lattice (a = 3.859 Å), and is 11.1 Å thick, with its lowest 67% of atoms held. In rev-vdW-DF2's tests of this slab with Cl, CO and an adatom, a finer k-mesh than the energies' moved an energy of adsorption by up to 0.02 eV (1.0%), a wider cell (where the site was the same) by 0.05 eV (2.3%), and more held layers by 0.06 eV (2.9%), where the percentages are of those energies' mean size.", "method": "Plane-wave PAW DFT in our DFT code. rev-vdW-DF2 made the structures and vibrations, from starts that learned potentials proposed, and r²SCAN+rVV10, optB88-vdW and RPBE are single points on those structures. optB88-vdW is close kin to rev-vdW-DF2, so their agreement shows little. RPBE has no dispersion, so it binds large fragments too weakly, to the slab and to each other. A star marks what is adsorbed. Energies are electronic, with no zero-point energy unless they say so. PET-MAD ran with D3 dispersion. The slab is Ir150, with its lowest 100 atoms held, in a cell of 1.61 nm² by 30 Å, with a dipole correction. Its k-mesh is 2×2 shifted for structures and 3×3 shifted for energies, which are extrapolated from a Gaussian smearing of 0.2 eV. Each energy had a search for lower electronic states. rev-vdW-DF2's also tested for a magnet, and the other methods have spin only where it found one. In a bond or a structure the slab's atoms are marked (s) and the layer's (l), and z is from the slab's highest atom under the layer alone. Atoms count as bonded within 1.22 times the sum of their covalent radii plus 0.1 Å, and hollows of different stacking aren't told apart. Wavenumbers are with the slab held still, so by the reduced mass the stretch of a bond to one of its atoms is too low, by up to about half where that atom is much the lighter. The layer is held still too, so the stretch of a heavy atom's bond to one of its light atoms can be several times too low. The layer's copies are spectators, and whatever the equation names is added to them. Every structure has that same count, which stay whole on the slab but are arranged anew, and its energy is taken against the layer alone, as its own search arranged it, which needn't be the lowest way. What is added can squeeze the spectators into the rest of a small cell, which can cost more than on a wide face at this coverage. Only a metal atom that is added, bare or in a complex, may bond to spectators, and not if one of its ligands is their like. Any other bond to one counts as another species, and so as another step. Whether such a layer would form, or last at a process's temperature, isn't tested here. Each reactant and product is at its lowest found, in a cell of its own with the whole layer.", "the_layer_alone_in_rev-vdW-DF2": {"copies_by_their_bonds": {"C to 1 Ir (×5)": 3}}, "search": "The learned potential PET-MAD began 18 scans and 40 guesses with the bonds half made, tried tops in 64 further arrangements of the spectators, and refined the lowest. DFT tried 3 of its lowest paths, and a lower one may exist. Moves between sites, of the spectators too, are taken to be faster than the step.", "known_errors": ["Against 15 barriers of small molecules on Ru, Rh, Ir and NiAl, derived from measurements (three are those of functionals that match molecular beams, one of them RPBE), the mean absolute error was 0.41 eV (46% of the mean size) in rev-vdW-DF2, 0.50 (55%) in r²SCAN+rVV10, 0.35 (39%) in optB88-vdW and 0.16 (18%) in RPBE. On average rev-vdW-DF2 put the 7 from the gas 0.56 eV (77%) too low, the 5 splittings on the surface 0.29 eV (31%) too low and the 3 recombinations 0.28 eV (22%) too high. In rev-vdW-DF2, 29 differences between them of over 0.2 eV (0.87 on average) were 58% off, and 86% had the right sign. So rev-vdW-DF2 missed our pass mark (0.2 eV and 25%, with differences under 50% off and 85% right in sign). RPBE met it. Trends between faces are barely tested. No measured case had a halogen, a precursor or a large ligand, or was on Mo or a silicide.", "That check is of clean faces. Among spectators only two values were checked, water's binding among O on Ru and CO's barrier to burning among O on Rh (with 0.44 of a layer, against the measured 0.5), and the mean absolute error was 0.18 eV (20% of the mean size) in rev-vdW-DF2, 0.33 (37%) in r²SCAN+rVV10, 0.18 (21%) in optB88-vdW and 0.27 (30%) in RPBE. These are too few for a pass.", "A lower arrangement may exist. A fragment that is no step's reactant has seldom had such a start.", "Of 161 random states and tops on covered faces, a search twice as long from another seed found one lower by over 0.1 eV for 29 (18%), by 1.12 eV at most, and only a higher one for 25. It found one for 1 of the 2 that had none.", "In 14 random cases with no spin in the narrower cells, VASP's r²SCAN+rVV10 gave the saddles' heights over their two ends within 0.008 eV of this program's on average (1.0% of their mean size), and 0.04 eV at worst."], "outcome": "The top is a saddle that was converged on DFT's forces, with a negative curvature along its mode. DFT relaxations from its two sides gave the structures before and after it. Those could stop at 0.05 eV/Å, so either may be a shelf and no true minimum.", "top_above_the_reactants_eV": {"covered": {"rev-vdW-DF2": 0.31, "r²SCAN+rVV10": 0.11, "optB88-vdW": 0.35, "RPBE": 0.89, "range": "0.78 eV, 188% of their mean size (0.24 eV without RPBE)"}, "clean": {"rev-vdW-DF2": 0.39, "r²SCAN+rVV10": 0.32, "optB88-vdW": 0.39, "RPBE": 0.68}}, "top_above_the_free_molecule_eV": {"covered": {"rev-vdW-DF2": -0.31, "r²SCAN+rVV10": -0.59, "optB88-vdW": -0.35, "RPBE": 0.81, "range": "1.40 eV, 272% of their mean size (0.28 eV without RPBE)", "signs": "differ, but only by RPBE's"}, "clean": {"rev-vdW-DF2": -0.35, "r²SCAN+rVV10": -0.65, "optB88-vdW": -0.37, "RPBE": 0.62}}, "top_above_the_products_eV": {"covered": {"rev-vdW-DF2": 0.26, "r²SCAN+rVV10": 0.29, "optB88-vdW": 0.31, "RPBE": 0.21, "range": "0.10 eV, 37% of their mean size (0.05 eV without RPBE)"}, "clean": {"rev-vdW-DF2": 0.27, "r²SCAN+rVV10": 0.32, "optB88-vdW": 0.27, "RPBE": 0.3}}, "reaction_energy_eV": {"covered": {"rev-vdW-DF2": 0.05, "r²SCAN+rVV10": -0.18, "optB88-vdW": 0.05, "RPBE": 0.68, "range": "0.86 eV, 358% of their mean size (0.23 eV without RPBE)", "signs": "differ"}, "clean": {"rev-vdW-DF2": 0.11, "r²SCAN+rVV10": 0.0, "optB88-vdW": 0.12, "RPBE": 0.38}}, "rise_of_the_top_from_the_clean_face_eV": {"rev-vdW-DF2": 0.05, "r²SCAN+rVV10": 0.06, "optB88-vdW": 0.01, "RPBE": 0.19, "range": "0.18 eV, of values near zero (0.05 eV without RPBE)", "signs": "too near zero to tell"}, "rates": {"about": "By transition-state theory, at kT/h over the highest in free energy of the top and the two sides, with no tunnelling, diffusion or count of equivalent paths. Where two fragments meet, a constant is per site, and is to be multiplied by both coverages. The adsorbate's atoms vibrate harmonically on a rigid slab, with imaginary modes and those under 50 cm⁻¹ raised to that, which understates the entropy of what is loosely bound. They leave out the layer's own vibrations and the entropy of its arrangements.", "°C": [200, 300, 400], "forward": {"rev-vdW-DF2_zero_point_change_to_the_top_eV": -0.02, "rev-vdW-DF2_prefactor_over_the_top_at_300_°C_per_s": "1.8e+10", "log10_rate_constant_per_s": {"rev-vdW-DF2": [7.3, 7.8, 8.1], "r²SCAN+rVV10": [9.4, 9.5, 9.6], "optB88-vdW": [6.8, 7.3, 7.8], "RPBE": [1.0, 2.6, 3.7], "range": [8.4, 6.9, 5.9], "range_without_RPBE": [2.6, 2.2, 1.8]}}, "backward": {"rev-vdW-DF2_zero_point_change_to_the_top_eV": 0.04, "rev-vdW-DF2_prefactor_over_the_top_at_300_°C_per_s": "5.5e+11", "log10_rate_constant_per_s": {"rev-vdW-DF2": [8.6, 9.1, 9.5], "r²SCAN+rVV10": [8.3, 8.9, 9.3], "optB88-vdW": [8.1, 8.7, 9.1], "RPBE": [9.2, 9.6, 9.9], "range": [1.1, 0.9, 0.8], "range_without_RPBE": [0.5, 0.4, 0.4]}}, "from_the_gas": {"about": "Of an ideal gas that is trapped at every collision, and then either leaves or takes this step, on 15 sites a nm². It assumes a free way to where the path begins, which may be a ready hole in the layer, so the real chance may be orders of magnitude lower.", "collisions_per_site_and_s_at_10_Pa": [12000.0, 11000.0, 10000.0], "log10_chance_per_collision_if_the_way_in_is_free": {"rev-vdW-DF2": [-1.9, -2.4, -2.7], "r²SCAN+rVV10": [0.0, -0.3, -0.7], "optB88-vdW": [-1.4, -2.0, -2.3], "RPBE": [-13.8, -12.2, -11.1], "range": [13.8, 11.9, 10.4], "range_without_RPBE": [1.9, 2.1, 2.0]}}}, "in_rev-vdW-DF2": {"apart": {"HCOOH*": "no bond to the slab", "HCO*": "C to 1 Ir; O to 1 Ir", "OH*": "O to 1 Ir"}, "along_the_path": {"before": {"eV_against_the_top_on_the_structures_mesh": -0.09, "parting_C2–O4_Å": 1.54, "bonded": "O to 1 Ir (×2); C to 1 Ir"}, "top": {"eV_against_the_top_on_the_structures_mesh": 0.0, "parting_C2–O4_Å": 1.91, "bonded": "O to 1 Ir (×2); C to 1 Ir"}, "after": {"eV_against_the_top_on_the_structures_mesh": -0.21, "parting_C2–O4_Å": 2.83, "bonded": "O to 1 Ir (×2); C to 1 Ir"}}, "at_the_top": {"bonds_to_the_slab_Å": {"O1–Ir(s)": [2.15], "C2–Ir(s)": [2.03], "O4–Ir(s)": [2.1]}, "own_bonds_Å": {"O1–C2": 1.29, "C2–H3": 1.11, "O4–H5": 0.98}, "bader_charge_e": -0.69, "bader_charges_e": {"O1": -1.07, "C2": 0.74, "H3": 0.06, "O4": -0.94, "H5": 0.53}, "work_function_eV": {"the_layer_alone": 3.85, "with_it": 3.88}, "wavenumbers_cm-1": "244i 179 197 243 372 396 438 596 717 819 947 1178 1237 2903 3589", "to_the_nearest_spectators_Å": ["O4–H(l) 2.27", "O1–H(l) 2.48", "O1–H(l) 2.52"], "structure_Å": "O1 0.00 0.00 1.85; C2 1.24 0.37 1.75; H3 1.84 0.31 2.68; O4 1.01 2.27 1.86; H5 0.10 2.29 2.24; Ir(s) -0.62 0.10 -0.21; Ir(s) 2.10 0.16 -0.07; Ir(s) 0.75 2.54 -0.21; H(l) 2.88 3.51 2.25; H(l) -2.22 0.94 2.43; H(l) 0.62 -2.40 2.33"}}, "notes": ["HCOOH* is bound differently on the clean face (O to 1 Ir), so the two faces' values are of unlike states.", "Some of the clean face's values are from a cell of another width."], "doubts": ["The barrier to getting through the layer from the gas has no estimate here, and may be what limits this step."], "run_times": ["a search for a fragment's layers with the learned potential PET-MAD (262 atoms): 4,219 s on 16 vCPUs (AMD EPYC).", "anneals by molecular dynamics, and relaxations with a learned potential, and not DFT (198 atoms): 129 s on one shared H100.", "relaxations with a learned potential, and not DFT (198 atoms): 2 s on one shared H100.", "rev-vdW-DF2 relaxation of a slab in our DFT code, 4 runs (198 atoms): 288 to 540 s each on 16 vCPUs (AMD EPYC).", "a run of our DFT code that needed more memory, 2 runs (198 atoms): 354 to 375 s each on 16 vCPUs (AMD EPYC).", "rev-vdW-DF2 single point on a slab in our DFT code, with a search for lower electronic states, 3 runs (198 to 203 atoms): 757 to 1,529 s each on 32 vCPUs (AMD EPYC, Intel Xeon).", "a search for a fragment's poses with the learned potential PET-MAD (155 atoms): 1,364 s on 16 vCPUs (AMD EPYC).", "a search for a step's saddles with the learned potential PET-MAD, 2 runs (155 to 203 atoms): 1,140 to 1,543 s each on 16 vCPUs (AMD EPYC).", "a search for a fragment's poses among spectators with the learned potential PET-MAD (203 atoms): 879 s on 16 vCPUs (AMD EPYC).", "rev-vdW-DF2 search for a saddle and its ends in our DFT code, with the learned potential PET-MAD choosing the steps (203 atoms): 2,306 s on 16 vCPUs (AMD EPYC).", "r²SCAN+rVV10 single point on a slab in our DFT code, with a search for lower electronic states (198 atoms): 1,107 s on 16 vCPUs (AMD EPYC).", "optB88-vdW single point on a slab in our DFT code, with a search for lower electronic states (198 atoms): 340 s on 16 vCPUs (AMD EPYC).", "RPBE single point on a slab in our DFT code, with a search for lower electronic states (198 atoms): 311 s on 16 vCPUs (AMD EPYC).", "rev-vdW-DF2 single point on a slab in our DFT code, with a search for lower electronic states (198 atoms): 130 s on 16 vCPUs (AMD EPYC).", "r²SCAN+rVV10 single point on a slab in our DFT code, with a search for lower electronic states (203 atoms): 661 s on 32 vCPUs (Intel Xeon).", "optB88-vdW single point on a slab in our DFT code, with a search for lower electronic states (203 atoms): 252 s on 32 vCPUs (Intel Xeon).", "RPBE single point on a slab in our DFT code, with a search for lower electronic states (203 atoms): 126 s on 32 vCPUs (AMD EPYC).", "rev-vdW-DF2 force constants of an adsorbate by finite differences in our DFT code (203 atoms): 2,413 s on 16 vCPUs (AMD EPYC)."]}